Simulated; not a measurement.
{"material": "amorphous SiO₂/largely crystalline HfO₂ with an oxide layer of 50% Ba and 50% Yb", "family": "dipole layers between amorphous silica and largely crystalline hafnia", "design": {"dopant": "Ba", "codopant": "Yb", "share": 50}, "added_cations_1e14_per_cm2": {"Ba": 3.63, "Yb": 3.63}, "method": "Learned potentials made this structure. NEP89 quenched the two films, and PET-MAD relaxed them, and then, with every mass set to 25 u, melted the middle of the stack at 5000 K, held it at 3200 K for 4.5 ps, cooled it to 1400 K in 9 ps and then to 100 K, and relaxed it. r²SCAN in VASP at 420 eV (PAW, Γ point, dipole correction) then relaxed it for up to 12 steps, towards 0.12 eV/Å. Atoms tagged 0 stayed where the potentials put them, and those tagged 2 moved as one body. A threshold shift is the vacuum step of a blank, which is the same stack with a layer of HfO₂, less this stack's. The learned potential is poor for open 4f shells, so it melted Lu in place of Yb, and only the DFT relaxation tells the two apart. There Yb is trivalent, with its 4f electrons held in the core, so their levels are left out of the gap. Our DFT code has no PAW file of Eu, Gd or Yb with 4f in the core, so VASP calculated these cells. The undoped ones are our DFT code's.", "check_against_measurements": "This method missed its check: for six elements, differences between mean shifts were 0.32 V off, where 0.25 was allowed and predicting no change gives 0.44. That supports a large change's direction, and not its size. The other quantities are unchecked. No measured shift was compared for Ba. No measured shift was compared for Yb.", "limits": "There is no silicon channel, gate metal or fixed charge, and the layer was put at the interface by hand. The potentials have no explicit long-range electrostatics. PET-MAD's energies favour large dipoles more than r²SCAN's do, so it probably exaggerates differences between layers. The slab's free faces can set its gap. The melt's height is fixed by an assumed volume for each oxide, which the added thickness mostly repeats.", "note": "This is one small glass. Its step scatters from glass to glass by 0.6 to 1.2 V, depending on the layer, so only the mean of many is a prediction. A state's shares are of its weight inside VASP's PAW spheres, and another division would give other shares.", "zero_of_the_shifts": "The blank only adds HfO₂ to HfO₂, which should shift nothing, yet its vacuum step lies 0.26 ± 0.05 V from that of the stack with no layer, for an unknown cause. So the zero of these shifts is unsure by about that much, and those from the blank were mostly more negative than the measured ones.", "threshold_shift_of_all_cells_V": {"mean": -0.922, "standard_error": 0.08, "cells": 127, "mean_from_the_stack_with_no_layer": -0.654}, "r2SCAN": {"vacuum_step_hafnia_less_silica_eV": 0.336, "slab_gap_eV": 3.639, "highest_filled_state_shares": {"O": 0.93, "Si": 0.0, "Hf": 0.06, "Yb": 0.01, "Ba": 0.0}, "lowest_empty_state_shares": {"O": 0.49, "Si": 0.5, "Hf": 0.0, "Yb": 0.01, "Ba": 0.01}, "threshold_shift_V": -1.944, "largest_force_left_eV_per_angstrom": 0.22, "dopants": {"Ba": {"effective_coordination_number": 6.14, "oxygen_bond_angstrom": 2.783, "share_of_its_oxygens_on_Si": 0.62, "share_of_its_oxygens_on_Hf": 0.42}, "Yb": {"effective_coordination_number": 4.98, "oxygen_bond_angstrom": 2.184, "share_of_its_oxygens_on_Si": 0.53, "share_of_its_oxygens_on_Hf": 0.4}}, "Si_O_Si_bridges": 41, "oxygens_on_one_Si": 14, "O_O_bonds": 0}, "structure_from_the_learned_potentials": {"cell_angstrom": [10.5, 10.5, 29.0], "elements": "O O O Si O Si O Si O O O Si Si O Si O Si O O Si O O O Si Si O O O Si Si O Si O Si O Si O Si O Si O O Si O Si O O O O Si O O O O O O O O O O Si O Si O Si O O O O O Si O Hf Hf O Hf O O O O O O Hf O Hf Hf O Hf O Hf O O O O O Hf Hf Hf O O Hf O Hf O O O O Hf Hf O O O Hf O O O Hf O O Hf O O O Hf O O O O O O Hf O Hf O O O Hf O O Hf O O Hf O Yb Ba Yb Ba Ba O O Yb O O O Yb O O O O Ba O", "tags": "111010011010001111101001000000111001010101100100101101010011110010001110222112122122121111221112111212121121212122121122212221212111212212121221111111111111111111", "positions_angstrom": [[2.448, 6.004, 9.872], [2.587, 1.13, 13.833], [4.692, 0.118, 9.709], [3.048, 6.274, 8.38], [5.616, 5.678, 9.66], [3.704, 4.766, 5.915], [3.866, 1.414, 7.425], [3.462, 0.173, 10.743], [0.75, 5.641, 11.792], [5.513, 8.206, 5.3], [6.336, 8.054, 10.159], [8.765, 9.824, 6.233], [5.03, 0.634, 8.242], [2.208, 0.648, 5.476], [2.49, 8.485, 12.58], [3.566, 1.672, 11.393], [5.651, 7.146, 8.997], [8.589, 7.858, 11.746], [8.623, 1.695, 9.721], [8.962, 6.721, 6.424], [4.567, 1.932, 16.266], [8.94, 5.704, 7.704], [10.147, 10.12, 5.388], [3.722, 3.194, 10.753], [7.987, 1.631, 8.219], [7.657, 6.452, 5.453], [0.04, 3.918, 8.861], [5.44, 9.821, 7.351], [5.764, 9.775, 5.744], [8.961, 4.293, 8.5], [2.5, 8.909, 14.177], [7.177, 8.673, 11.473], [7.657, 10.085, 10.759], [3.611, 1.467, 5.825], [2.461, 5.691, 5.312], [8.169, 2.161, 16.262], [8.666, 0.412, 7.423], [1.047, 2.886, 9.622], [1.766, 6.825, 7.559], [0.922, 0.091, 8.903], [6.324, 6.992, 7.497], [7.926, 4.451, 9.735], [2.044, 10.439, 14.765], [6.371, 1.542, 8.292], [6.106, 6.777, 5.892], [10.119, 10.054, 9.75], [8.414, 3.063, 7.57], [5.112, 5.533, 5.489], [2.155, 10.3, 9.886], [1.471, 6.856, 5.95], [9.558, 0.699, 12.156], [0.972, 8.641, 12.084], [4.819, 0.511, 5.148], [2.653, 3.247, 9.517], [8.879, 8.308, 6.829], [3.555, 9.549, 11.894], [3.632, 4.993, 7.535], [3.628, 3.132, 5.502], [3.008, 6.961, 12.328], [0.707, 2.596, 11.144], [2.315, 5.692, 11.521], [6.578, 9.026, 12.93], [1.202, 9.896, 5.895], [1.726, 8.403, 5.415], [6.438, 4.567, 10.533], [1.096, 9.805, 7.499], [4.09, 7.516, 8.578], [7.354, 10.024, 5.416], [6.816, 4.815, 12.033], [0.841, 1.639, 8.583], [9.013, 0.437, 10.653], [10.402, 6.494, 5.682], [4.056, 9.283, 23.418], [9.312, 9.278, 23.43], [5.202, 0.53, 23.852], [0.509, 9.158, 19.324], [0.95, 5.771, 18.315], [0.276, 2.278, 22.033], [7.766, 8.937, 17.389], [5.528, 5.782, 22.033], [5.198, 4.032, 23.847], [2.508, 4.58, 16.265], [4.052, 5.779, 23.417], [8.058, 2.278, 21.847], [7.312, 4.964, 16.548], [1.393, 0.53, 22.315], [6.524, 3.935, 20.184], [2.352, 5.703, 19.719], [0.564, 8.793, 17.435], [9.482, 5.764, 18.915], [0.279, 9.279, 22.035], [8.054, 5.781, 21.846], [7.741, 0.736, 15.653], [7.719, 3.41, 15.281], [1.486, 3.969, 20.288], [1.388, 7.528, 22.311], [3.807, 3.451, 17.299], [4.278, 8.732, 19.964], [7.465, 2.623, 17.696], [2.762, 0.534, 23.79], [4.262, 0.149, 17.359], [10.455, 7.524, 23.845], [7.861, 2.523, 19.682], [5.198, 7.53, 23.848], [4.019, 6.9, 19.127], [1.754, 2.729, 17.815], [8.016, 0.53, 23.808], [5.692, 5.598, 19.314], [4.053, 2.279, 23.42], [1.621, 7.589, 20.244], [2.801, 5.776, 21.828], [7.484, 5.898, 18.395], [1.39, 4.028, 22.312], [2.807, 9.29, 21.83], [5.535, 9.688, 18.82], [5.533, 9.283, 22.038], [2.29, 2.183, 19.678], [7.144, 0.632, 20.186], [2.759, 4.031, 23.786], [9.31, 2.275, 23.43], [0.273, 5.777, 22.03], [6.273, 7.573, 20.191], [8.013, 7.53, 23.803], [6.644, 4.03, 22.329], [10.455, 4.027, 23.847], [5.42, 4.828, 17.338], [2.806, 2.277, 21.829], [5.141, 9.564, 15.92], [2.759, 7.532, 23.78], [1.354, 0.501, 20.168], [7.688, 9.249, 19.336], [9.277, 3.93, 19.635], [9.308, 5.776, 23.429], [9.392, 10.359, 18.916], [8.012, 4.029, 23.803], [8.062, 9.287, 21.847], [0.57, 3.788, 16.48], [10.46, 0.527, 23.85], [0.343, 3.534, 14.527], [6.648, 0.531, 22.332], [3.849, 4.392, 19.237], [5.532, 2.28, 22.039], [6.643, 7.531, 22.33], [9.377, 7.768, 19.578], [9.539, 10.059, 16.581], [10.375, 7.246, 9.956], [9.732, 9.267, 13.154], [5.415, 0.985, 14.004], [2.599, 7.515, 16.575], [9.029, 8.664, 14.959], [9.776, 2.059, 16.6], [0.728, 2.003, 13.164], [9.424, 5.014, 16.91], [0.414, 0.086, 14.563], [3.018, 9.426, 18.639], [6.959, 8.507, 15.43], [7.064, 6.39, 15.309], [2.519, 10.421, 16.279], [5.307, 3.33, 10.404], [3.972, 1.742, 18.769], [8.84, 5.318, 13.307], [3.226, 4.347, 11.805]]}, "structure_after_r2SCAN": {"cell_angstrom": [10.5, 10.5, 29.0], "elements": "O O O Si O Si O Si O O O Si Si O Si O Si O O Si O O O Si Si O O O Si Si O Si O Si O Si O Si O Si O O Si O Si O O O O Si O O O O O O O O O O Si O Si O Si O O O O O Si O Hf Hf O Hf O O O O O O Hf O Hf Hf O Hf O Hf O O O O O Hf Hf Hf O O Hf O Hf O O O O Hf Hf O O O Hf O O O Hf O O Hf O O O Hf O O O O O O Hf O Hf O O O Hf O O Hf O O Hf O Yb Ba Yb Ba Ba O O Yb O O O Yb O O O O Ba O", "tags": "111010011010001111101001000000111001010101100100101101010011110010001110222112122122121111221112111212121121212122121122212221212111212212121221111111111111111111", "positions_angstrom": [[2.449, 5.928, 9.835], [2.448, 0.868, 13.779], [4.664, 0.103, 9.689], [3.048, 6.274, 8.38], [5.588, 5.633, 9.632], [3.704, 4.766, 5.915], [3.866, 1.414, 7.425], [3.436, 0.14, 10.726], [0.77, 5.587, 11.761], [5.513, 8.206, 5.3], [6.316, 8.038, 10.067], [8.765, 9.824, 6.233], [5.03, 0.634, 8.242], [2.208, 0.648, 5.476], [2.506, 8.369, 12.455], [3.567, 1.62, 11.402], [5.632, 7.096, 8.975], [8.613, 7.772, 11.51], [8.591, 1.663, 9.731], [8.962, 6.721, 6.424], [4.55, 1.32, 16.042], [8.94, 5.704, 7.704], [10.147, 10.12, 5.388], [3.729, 3.131, 10.746], [7.987, 1.631, 8.219], [7.657, 6.452, 5.453], [0.04, 3.918, 8.861], [5.44, 9.821, 7.351], [5.764, 9.775, 5.744], [8.961, 4.293, 8.5], [2.459, 8.665, 14.055], [7.183, 8.559, 11.361], [7.592, 10.048, 10.76], [3.611, 1.467, 5.825], [2.461, 5.691, 5.312], [8.115, 1.601, 15.891], [8.666, 0.412, 7.423], [1.033, 2.853, 9.61], [1.766, 6.825, 7.559], [0.877, 0.082, 8.898], [6.324, 6.992, 7.497], [7.903, 4.439, 9.704], [1.949, 10.139, 14.694], [6.371, 1.542, 8.292], [6.106, 6.777, 5.892], [10.064, 10.011, 9.692], [8.414, 3.063, 7.57], [5.112, 5.533, 5.489], [2.113, 10.319, 9.881], [1.471, 6.856, 5.95], [9.549, 0.572, 12.11], [1.007, 8.53, 11.9], [4.819, 0.511, 5.148], [2.648, 3.172, 9.509], [8.879, 8.308, 6.829], [3.568, 9.468, 11.82], [3.632, 4.993, 7.535], [3.628, 3.132, 5.502], [3.084, 6.871, 12.22], [0.685, 2.514, 11.116], [2.331, 5.614, 11.481], [6.571, 8.746, 12.832], [1.202, 9.896, 5.895], [1.726, 8.403, 5.415], [6.43, 4.545, 10.531], [1.096, 9.805, 7.499], [4.09, 7.516, 8.578], [7.354, 10.024, 5.416], [6.837, 4.829, 12.008], [0.786, 1.628, 8.552], [8.965, 0.372, 10.625], [10.402, 6.494, 5.682], [3.88, 8.542, 23.004], [9.136, 8.537, 23.016], [5.026, -0.212, 23.438], [0.366, 8.459, 18.985], [0.723, 4.967, 17.924], [0.1, 1.536, 21.62], [7.635, 8.39, 17.013], [5.352, 5.04, 21.619], [5.022, 3.291, 23.433], [2.459, 4.06, 16.049], [3.876, 5.038, 23.004], [7.882, 1.537, 21.433], [7.116, 4.404, 16.215], [1.218, -0.212, 21.902], [6.37, 3.197, 19.796], [2.177, 4.974, 19.317], [0.462, 8.137, 17.097], [9.245, 5.096, 18.602], [0.103, 8.538, 21.621], [7.878, 5.04, 21.433], [7.799, 0.156, 15.215], [7.52, 2.834, 14.967], [1.327, 3.251, 19.898], [1.212, 6.787, 21.898], [3.688, 2.813, 17.021], [4.154, 7.997, 19.62], [7.365, 1.844, 17.341], [2.586, -0.207, 23.377], [4.209, -0.462, 17.12], [10.28, 6.783, 23.431], [7.721, 1.801, 19.298], [5.022, 6.789, 23.435], [3.84, 6.181, 18.78], [1.661, 2.126, 17.468], [7.84, -0.211, 23.395], [5.517, 4.887, 19.014], [3.877, 1.538, 23.006], [1.392, 6.819, 19.832], [2.625, 5.035, 21.415], [7.287, 5.233, 18.099], [1.214, 3.286, 21.899], [2.631, 8.549, 21.416], [5.418, 8.964, 18.502], [5.358, 8.541, 21.625], [2.125, 1.472, 19.309], [6.99, -0.084, 19.799], [2.583, 3.29, 23.372], [9.134, 1.534, 23.016], [0.097, 5.036, 21.616], [6.1, 6.845, 19.824], [7.837, 6.789, 23.39], [6.468, 3.289, 21.915], [10.279, 3.285, 23.434], [5.277, 4.162, 17.039], [2.63, 1.536, 21.415], [5.008, 9.013, 15.613], [2.583, 6.79, 23.367], [1.199, -0.221, 19.78], [7.549, 8.575, 18.971], [9.103, 3.234, 19.239], [9.132, 5.035, 23.015], [9.273, 9.681, 18.575], [7.836, 3.288, 23.389], [7.886, 8.546, 21.434], [0.477, 3.382, 16.338], [10.284, -0.214, 23.436], [0.258, 3.381, 14.352], [6.472, -0.21, 21.919], [3.711, 3.685, 18.944], [5.356, 1.539, 21.626], [6.467, 6.79, 21.916], [9.19, 7.106, 19.188], [9.441, 9.431, 16.315], [10.426, 7.16, 9.868], [9.716, 9.048, 13.006], [5.391, 0.619, 13.809], [2.566, 6.946, 16.238], [8.992, 8.03, 14.613], [9.715, 1.643, 16.228], [0.64, 1.788, 13.107], [9.176, 4.488, 16.591], [0.322, -0.302, 14.484], [2.927, 8.716, 18.316], [6.842, 8.023, 15.052], [6.901, 5.902, 15.069], [2.391, 10.047, 16.204], [5.308, 3.294, 10.394], [3.847, 1.082, 18.497], [8.944, 5.221, 13.316], [3.229, 4.281, 11.782]]}, "run_times": ["melt and quench of 2 cells with the learned potential PET-MAD, 64 runs (162 atoms): 2,030 to 5,521 s each on 4 vCPUs (AMD EPYC, Intel Xeon).", "r²SCAN relaxation in VASP, 128 runs (162 atoms): 865 to 6,816 s each on 16 vCPUs (AMD EPYC, Intel Xeon).", "HSE06 single point in VASP, 4 runs (162 atoms): 1,138 to 2,024 s each on 16 vCPUs (AMD EPYC, Intel Xeon)."]}